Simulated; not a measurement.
{"formula": "CuB2O4", "space_group": "I-42d", "property": "piezoelectric response", "method": {"name": "r²SCAN, from the Berry phases and stresses of strained cells, the Born charges and the vibrations at Γ, at 0 K, with those charges from Berry phases, and with the electronic permittivity in HSE06, in its magnetic order and averaged over that order's domains", "program": "dft", "known_error": "In our tests of r²SCAN on three crystals like wurtzite, d₃₃ was 2 to 20% from the measured one, and a soft crystal's coefficients, or those whose electrons' and atoms' parts largely cancel, can be much further off; none of those tests was on a magnet."}, "notes": ["Perturbation theory here doesn't take r²SCAN with spin, so the electronic permittivity, on which k² and g rest in part, is HSE06's. In our tests HSE06's electronic permittivity was 5% below the measured one in MnO, and 7 to 25% below PBEsol+U's in four oxides.", "The coefficients are the independent ones of one structural domain, in Voigt's notation, with x along a and y in the plane of a and b. e is for a held strain, and d for a free crystal.", "The remaining notes are on the crystal's structure and ground state.", "r²SCAN can choose the wrong magnetic order, or give one to a crystal that really has none."], "caution": "The crystal's structure or ground state is in some doubt; see the notes after the results.", "values": {"largest_longitudinal_e_C_per_m2": 0.17, "largest_longitudinal_d_pC_per_N": 0.8, "largest_shear_d_pC_per_N": 1.4, "size_of_hydrostatic_d_pC_per_N": 0.0, "largest_longitudinal_g_mV_m_per_N": 15.3, "largest_thickness_coupling_k2_percent": 0.2, "largest_shear_thickness_coupling_k2_percent": 0.4, "largest_clamped_film_e31f_C_per_m2": 0.17, "largest_harvesting_figure_GPa": 0.6, "e_C_per_m2": {"e14": 0.15, "e36": 0.13}, "d_pC_per_N": {"d14": 1.4, "d36": 1.4}, "elastic_constants_GPa": {"C11": 388, "C12": 100, "C13": 107, "C33": 313, "C44": 112, "C66": 92.5}}, "structure": {"cell": {"a": 11.483, "c": 5.626}, "sites": [["Cu", "4a", 0, 0, 0], ["Cu", "8d", 0.4182, 0.25, 0.125], ["B", "8d", 0.9995, 0.25, 0.125], ["B", "16e", 0.1477, 0.6851, 0.4473], ["O", "8d", 0.2528, 0.25, 0.125], ["O", "8d", 0.5837, 0.25, 0.125], ["O", "16e", 0.0697, 0.6588, 0.2448], ["O", "16e", 0.074, 0.1879, 0.2979]], "relaxed_in": "r²SCAN", "starting_structure": "a measured one from the Crystallography Open Database"}, "ground_state": {"method": "r²SCAN", "program": "dft", "energy_above_hull_meV_per_atom": 0, "magnetic_order": "ferrimagnetic", "kind_of_order_is_decided_in_this_method": false}, "notes_on_the_results": {"notes": ["The longitudinal e is largest in size along (x, y, z) = (0.58, 0.58, 0.58), at +0.17 C/m². Of that, +0.40 comes from the electrons with the atoms held, and −0.23 from the atoms' shifts.", "A plate's most nearly longitudinal thickness vibration has a coupling k² of up to 0.2%, with the plate's normal along (x, y, z) = (0.57, 0.57, 0.58). Along it, the static permittivity with the cell held is 5.9, and the stiffness against stretching is 331 GPa. A shear thickness vibration's k² is up to 0.4%, with the normal along the lattice's [110]. Its motion is along (x, y, z) = (0.00, 0.00, 1.00), with an e of 0.15 C/m² in size and a stiffness at zero field of 112 GPa. The static permittivity along that normal is 5.8.", "In a film that its substrate holds in the plane, the transverse coefficient e₃₁,f, which is the charge on its faces for a stretch in the plane, is up to 0.17 C/m² in size, with the film's normal along (x, y, z) = (0.37, 0.84, 0.40). With that normal, e₃₁,f is −0.17 C/m² for a stretch along (x, y, z) = (0.74, −0.01, −0.67), against −0.02 for one across that. Of the −0.17, −0.40 comes from the electrons with the atoms held, and +0.23 from the atoms' shifts, to which the vibration at 928 cm⁻¹ (55% O and 45% B, by kinetic energy) gives +0.12. The harvesting figure e₃₁,f²/ε is up to 0.6 GPa, with the normal along (x, y, z) = (0.37, 0.84, 0.39), where the film's relative permittivity is 5.9.", "In size, the largest longitudinal d is 0.8 pC/N, along (x, y, z) = (0.58, 0.58, 0.58). The largest voltage coefficient g of a plate with electrodes on its faces, which is d over the free crystal's permittivity, both along its normal, is 15.3 mV m/N, along (x, y, z) = (0.58, 0.58, 0.57). The largest shear coefficient of any cut is 1.4 pC/N in size, with the field along c, and the shear in the plane normal to the field. The crystal isn't polar, so an equal pressure on all sides gives no polarisation.", "For comparison, the crystal was relaxed again and calculated wholly in PBEsol, with a U of 7 eV on Cu. Its volume there is 0.3% larger. That gives a largest longitudinal e of 0.15 C/m² and d of 0.8 pC/N. That relaxation, and any run in PBEsol with phonons or Berry phases, count in this record's times, but not in its values.", "The remaining notes are on the crystal's structure and ground state.", "The magnetic order is undecided, since the lowest states are too close to rank with confidence.", "The gap depends on the order: in r²SCAN and on the same k-points, another state, with opposed spins and no net moment, has a gap that is 0.13 eV wider.", "Without a U, the gap in r²SCAN of a compound with moments on an open d shell can be several times too narrow."]}, "run_times": {"this_property": ["r²SCAN finite-difference Γ-point phonons with their ground state (42 atoms, 81 k-points, spin-polarised): 58 min on 16 vCPUs (AMD EPYC).", "r²SCAN single point with Berry-phase polarisation, 70 runs (42 atoms, spin-polarised): from 5.7 min (6×6×6 k-mesh) to 28 min (7×7×7 k-mesh) on 16 vCPUs, summing to 18 h.", "HSE06 single point (42 atoms, 24 k-points, spin-polarised): 1.9 min on 16 vCPUs (AMD EPYC).", "HSE06 DFPT permittivity and Born charges with their ground state (42 atoms, 24 k-points, spin-polarised): 48 min on 32 vCPUs (Intel Xeon).", "PBEsol+U single point, 2 runs (42 atoms, 24 k-points, spin-polarised): 24 to 26 s each on 4 vCPUs (Intel Xeon).", "PBEsol+U single point (42 atoms, 160 k-points, spin-polarised): 31 s on 16 vCPUs (AMD EPYC).", "PBEsol+U search for the lowest filling of the orbitals (42 atoms, 3×3×3 k-mesh, spin-polarised, light settings): 48 s on 4 vCPUs (Intel Xeon).", "PBEsol+U relaxation (42 atoms, 24 k-points, spin-polarised, 4 steps): 13 s on 16 vCPUs (AMD EPYC).", "PBEsol+U single point with band energies, 2 runs (42 atoms, 160 k-points, spin-polarised): 57 s (bands at 12 k-points) and 72 s (bands at 37 k-points) on 16 vCPUs (Intel Xeon).", "PBEsol+U DFPT Γ-point phonons, permittivity and Born charges with their ground state (42 atoms, 45 k-points, 96-point k-mesh for the field's response in a reduced basis, spin-polarised): 55 min on 16 vCPUs (AMD EPYC).", "PBEsol+U single point with Berry-phase polarisation (42 atoms, 6×6×6 k-mesh, spin-polarised): 5.4 min on 16 vCPUs (AMD EPYC).", "PBEsol+U single point with Berry-phase polarisation, 4 runs (42 atoms, 6×6×6 k-mesh, spin-polarised): 6.2 to 10 min each on 32 vCPUs (AMD EPYC), summing to 32 min.", "Together these used 368 vCPU-hours."]}}